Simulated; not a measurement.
{"formula": "Mg(IO3)2", "space_group": "P2_1", "property": "dielectric response", "method": {"name": "r²SCAN perturbation theory, at 0 K", "program": "dft", "known_error": "In our tests against measurements, in r²SCAN, electronic permittivities of main-group and closed-shell compounds were typically 4% too high (65 crystals), and static ones under 20 were 4% off (85, mostly measured at room temperature)."}, "notes": ["The indices and the reflectance, at normal incidence, hold well below the gap and above the vibrations, and the polarisability is by Clausius and Mossotti's relation. A single permittivity is a mean over directions, and the single index and the reflectance follow from the mean electronic permittivity. The principal indices are listed lowest first, and the birefringence is their spread.", "Tensors have x along a and y in the plane of a and b, and a Born tensor is that of the atom at its site's listed position, with a row for each direction of the field. An element's sites are numbered in the structure's order.", "The listed frequencies are harmonic, at Γ and transverse, with each degenerate set given once. Stability away from Γ wasn't calculated.", "The static permittivity is for a cell that keeps its shape, so it leaves out any part from a piezoelectric strain.", "The values leave out spin–orbit coupling.", "The remaining notes are on the crystal's structure and ground state.", "The gap in r²SCAN is typically 20 to 30% too narrow, by our tests."], "caution": "The crystal's structure or ground state is in some doubt; see the notes after the results.", "structure": {"cell": {"a": 5.506, "b": 5.161, "c": 9.457, "beta": 90.33}, "sites": [["Mg", "2a", 0.2325, 0, 0.2455], ["I", "2a", 0.2622, 0.5734, 0.5669], ["I", "2a", 0.2697, 0.0924, 0.8994], ["O", "2a", 0.0127, 0.2331, 0.3731], ["O", "2a", 0.089, 0.2875, 0.7786], ["O", "2a", 0.1567, 0.2143, 0.0662], ["O", "2a", 0.3322, 0.7843, 0.4195], ["O", "2a", 0.4494, 0.7764, 0.1073], ["O", "2a", 0.4712, 0.7216, 0.6925]], "relaxed_in": "r²SCAN", "starting_structure": "a calculated one from the Materials Project"}, "values": {"static_permittivity": 6.76, "electronic_permittivity": 3.45, "ionic_permittivity": 3.31, "refractive_index": 1.86, "principal_refractive_indices": [1.789, 1.883, 1.897], "birefringence": 0.108, "reflectance_below_the_gap": 0.09, "electronic_polarisability_Å3_per_formula_unit": 14.4, "static_permittivity_tensor": [[7.23, 0, -0.08], [0, 5.71, 0], [-0.08, 0, 7.33]], "electronic_permittivity_tensor": [[3.55, 0, 0.02], [0, 3.2, 0], [0.02, 0, 3.59]], "born_charges_e": [{"site": "Mg", "mean": 2.47, "tensor": [[2.74, 0.01, -0.42], [-0.02, 1.91, -0.13], [0.4, -0.01, 2.75]]}, {"site": "I1", "mean": 3.71, "tensor": [[3.96, -0.04, -0.12], [-0.08, 3.32, -0.43], [-0.3, -0.43, 3.86]]}, {"site": "I2", "mean": 3.55, "tensor": [[3.6, -0.14, 0.19], [-0.08, 3.14, -0.51], [0.38, -0.45, 3.9]]}, {"site": "O1", "mean": -1.63, "tensor": [[-2.21, -0.79, 0.36], [-0.21, -1.35, -0.21], [0.11, -0.17, -1.31]]}, {"site": "O2", "mean": -1.7, "tensor": [[-1.53, 0.67, -0.36], [0.23, -1.5, 0.63], [-0.62, 1.23, -2.06]]}, {"site": "O3", "mean": -1.53, "tensor": [[-1.33, 0.43, 0.55], [0.24, -1.13, 0.18], [0.3, -0.3, -2.13]]}, {"site": "O4", "mean": -1.7, "tensor": [[-1.49, -0.57, 0.31], [-0.44, -1.63, 0.6], [0.28, 1.2, -1.99]]}, {"site": "O5", "mean": -1.59, "tensor": [[-2.09, 1.13, -0.09], [0.6, -1.43, 0.2], [-0.13, 0.08, -1.26]]}, {"site": "O6", "mean": -1.58, "tensor": [[-1.64, -0.2, -0.42], [0.11, -1.33, -0.27], [-0.43, -0.58, -1.76]]}], "infrared_active_frequencies_cm-1": [60, 79, 87, 97, 105, 115, 119, 132, 142, 151, 154, 159, 169, 179, 180, 195, 223, 225, 234, 247, 250, 264, 275, 282, 308, 310, 315, 330, 337, 339, 356, 364, 367, 398, 402, 430, 433, 447, 459, 729, 743, 745, 753, 759, 760, 774, 800, 802, 816, 820, 853], "permittivity_that_each_adds": [0.0, 0.02, 0.02, 0.02, 0.03, 0.01, 0.02, 0.04, 0.0, 0.0, 0.09, 0.09, 0.0, 0.03, 0.04, 0.0, 0.02, 0.0, 0.06, 0.0, 0.06, 0.01, 0.02, 0.01, 0.01, 0.47, 0.54, 0.21, 0.1, 0.2, 0.0, 0.06, 0.04, 0.12, 0.07, 0.2, 0.07, 0.01, 0.0, 0.0, 0.0, 0.27, 0.01, 0.24, 0.0, 0.0, 0.07, 0.01, 0.0, 0.0, 0.01], "other_optical_frequencies_cm-1": [], "highest_polar_longitudinal_frequency_cm-1": 864}, "ground_state": {"method": "r²SCAN", "program": "dft", "energy_above_hull_meV_per_atom": 0, "magnetic_order": "none"}, "notes_on_the_results": {"notes": ["Of the 3.31 that the ions add to the mean permittivity, 0.54 comes from the vibration at 315 cm⁻¹ (kinetic energy 60% O and 34% Mg), 0.47 from that at 310 cm⁻¹ (59% Mg and 35% O) and 0.27 from that at 745 cm⁻¹ (88% O and 12% I). The polar vibrations' mean frequency, weighted by what each adds and taken over inverse squares, is 298 cm⁻¹. That leaves out those under 119 cm⁻¹, which together add only 0.10.", "The lowest optical vibration's kinetic energy is 65% I and 34% O, and the highest one's 90% O and 10% I.", "The remaining notes are on the crystal's structure and ground state.", "Only estimates put some other structures of this formula higher, so one may still be lower. They rest on stored DFT results in the DFT code's r²SCAN+rVV10, shifted by a fit to the scale of the DFT code's r²SCAN. Only the shift depends on structures that a learned potential relaxed."]}, "run_times": {"this_property": ["r²SCAN DFPT Γ-point phonons, permittivity and Born charges with their ground state (18 atoms, 36 k-points, further k-points of its own for the field's response): 46 s on 16 vCPUs (AMD EPYC)."]}}